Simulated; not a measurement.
{"formula": "SrIn2P2", "space_group": "P2_1/m", "property": "Bader charges", "method": {"name": "r²SCAN+rVV10, with Bader's analysis of the density", "program": "our DFT code", "known_error": "In our tests on over 100 crystals, our DFT code's and VASP's mean charges of an element differed by 0.01 e in the median, and by about 0.3 e at most, in perchlorates, where our DFT code's match a calculation with all the electrons."}, "notes": ["Sites are numbered by element in the order of the structure's list, and are given only where an element's atoms differ by 0.05 e or more.", "A Bader charge is not an oxidation state: in a salt it's usually smaller, and in an alloy it also counts how the atoms share the space.", "Our own script averages the atoms' charges, and gives any maximum of the density on a bond between two like atoms of a non-metal or metalloid to those atoms."], "caution": "The crystal's structure or ground state is in some doubt; see the notes after the results.", "structure": {"cell": {"a": 9.78, "b": 4.121, "c": 12.813, "beta": 94.15}, "sites": [["Sr", "2e", 0.0588, 0.25, 0.344], ["Sr", "2e", 0.6481, 0.25, 0.9055], ["In", "2e", 0.0388, 0.25, 0.9034], ["In", "2e", 0.2645, 0.25, 0.7847], ["In", "2e", 0.4561, 0.25, 0.3349], ["In", "2e", 0.6928, 0.25, 0.4662], ["P", "2e", 0.1268, 0.25, 0.1038], ["P", "2e", 0.1622, 0.25, 0.5896], ["P", "2e", 0.5816, 0.25, 0.1557], ["P", "2e", 0.708, 0.25, 0.6687]], "relaxed_in": "r²SCAN+rVV10", "starting_structure": "a guess, made by putting other elements into another crystal's structure, and relaxing or resizing it with learned potentials"}, "values": {"mean_charges_e": {"Sr": 1.47, "In": 0.6, "P": -1.34}, "charges_of_unlike_sites_e": {"In1": 0.52, "In2": 0.64, "In3": 0.61, "In4": 0.64, "P1": -1.36, "P2": -1.34, "P3": -1.35, "P4": -1.3}, "mean_basin_volumes_Å3": {"Sr": 19.9, "In": 23.5, "P": 30.9}}, "ground_state": {"method": "r²SCAN+rVV10", "program": "our DFT code", "energy_above_hull_meV_per_atom": 52, "magnetic_order": "none"}, "notes_on_the_results": {"notes": ["The remaining notes are on the crystal's structure and ground state.", "The crystal lies 52 meV per atom above another structure of this formula, a measured one (COD 2017324) in space group P6_3/mmc.", "At its size, the gap in r²SCAN+rVV10 is typically 20 to 40% too narrow, by our tests, and can be under half the real one."]}, "run_times": {"this_property": ["Our DFT code, r²SCAN+rVV10 single point with Bader charges (20 atoms, 84 k-points): 18 s on 16 vCPUs (AMD EPYC)."]}}